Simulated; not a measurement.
{"material": "amorphous Co₇₄Mo₁₃Sc₁₃", "nominal_atomic_percent": {"Co": 74.0, "Mo": 13.0, "Sc": 13.0}, "how_its_cells_were_made": "The learned potential PET-OMat-S 1.0 cooled 4 melts of about 100 atoms (starting temperature 1700 to 2000 K) at 13 to 16 K/ps, with its pressure corrected to DFT's, to 45% of their starting temperature, and then to 300 K in a few ps. VASP, in r²SCAN at one k-point, with collinear spin from a ferromagnetic start, then relaxed each glass's atoms and volume at 0 K. So fast a quench leaves more disorder than a real glass has, and the composition may really crystallise or unmix.", "cell": "Number 4 of 4. One cell's values scatter about the glass's.", "atoms_in_the_cell": {"Co": 75, "Mo": 13, "Sc": 13}, "structure": {"method": "A learned potential's quench, relaxed in r²SCAN by VASP.", "cubic_cell_side_angstrom": 10.906, "positions_angstrom": {"Co": [[4.47, 5.11, 6.65], [2.76, 4.12, 10.18], [9.18, 5.52, 4.87], [2.57, 7.92, 1.13], [0.29, 7.67, 1.04], [3.56, 10.56, 8.54], [6.22, 8.76, 5.86], [0.11, 0.91, 0.12], [3.64, 4.01, 3.1], [0.84, 5.05, 4.59], [8.21, 5.41, 6.93], [6.76, 2.34, 8.42], [1.49, 3.21, 3.15], [0.53, 3.45, 10.2], [5.51, 10.91, 4.67], [7.28, 0.98, 3.49], [3.43, 5.91, 4.5], [8.11, 3.16, 2.2], [8.0, 10.42, 5.65], [7.5, 3.69, 4.46], [9.23, 10.61, 9.97], [4.81, 1.53, 9.81], [3.83, 6.18, 0.01], [2.65, 3.78, 5.5], [5.62, 2.44, 3.01], [8.61, 7.86, 4.03], [9.11, 6.8, 8.66], [9.87, 9.79, 1.22], [9.15, 1.91, 4.27], [0.19, 8.87, 3.18], [7.06, 0.54, 9.97], [3.8, 6.41, 8.58], [7.62, 4.63, 9.19], [10.64, 1.2, 8.48], [4.28, 7.43, 6.25], [9.1, 10.22, 3.5], [10.54, 2.82, 1.36], [5.0, 8.64, 8.11], [8.15, 5.59, 2.77], [1.46, 10.72, 4.91], [10.34, 9.33, 5.42], [10.83, 7.14, 5.01], [5.33, 9.97, 10.07], [6.56, 7.17, 2.01], [9.91, 4.52, 8.79], [9.7, 9.63, 7.86], [7.71, 6.97, 10.56], [0.26, 7.93, 7.35], [1.27, 10.1, 1.23], [4.29, 6.29, 2.26], [6.04, 4.62, 2.55], [6.45, 4.03, 6.87], [1.98, 1.44, 6.66], [4.85, 8.66, 1.3], [3.22, 10.49, 0.17], [6.15, 5.47, 0.36], [3.44, 8.43, 9.95], [7.47, 9.01, 8.86], [9.64, 8.27, 10.25], [6.84, 1.72, 5.82], [5.59, 7.57, 10.16], [10.5, 5.72, 6.88], [2.57, 8.32, 7.83], [4.4, 3.89, 0.88], [0.45, 2.62, 5.04], [10.41, 6.4, 2.86], [2.83, 4.0, 7.97], [8.86, 7.81, 1.69], [7.34, 9.3, 0.46], [1.21, 10.16, 7.25], [4.6, 8.06, 3.9], [10.06, 3.93, 3.34], [8.34, 0.63, 7.89], [1.87, 7.09, 3.22], [5.12, 3.78, 4.88]], "Mo": [[1.98, 8.41, 5.28], [8.49, 7.85, 6.52], [0.69, 3.53, 7.3], [8.47, 0.89, 1.29], [6.69, 2.99, 0.16], [6.76, 9.38, 3.2], [3.74, 10.09, 6.14], [8.98, 2.38, 9.97], [2.04, 6.04, 6.61], [10.37, 0.72, 6.1], [6.06, 10.76, 7.49], [5.17, 4.33, 9.22], [6.39, 6.67, 7.92]], "Sc": [[8.91, 3.03, 6.78], [4.43, 2.19, 7.1], [6.38, 6.27, 4.77], [1.08, 6.28, 9.45], [2.54, 2.03, 1.19], [1.62, 5.12, 1.53], [0.95, 9.54, 9.72], [3.32, 1.61, 4.3], [2.13, 1.58, 9.23], [0.24, 0.8, 2.98], [3.16, 9.84, 2.98], [9.35, 5.11, 0.52], [5.47, 0.49, 1.38]]}}, "density": {"method": "The volume that VASP's r²SCAN gave after the learned potential's quench.", "known_error": "Against 31 measured amorphous metals it was 3% high on average, and its root-mean-square error in a change was 9%.", "g_per_cm3": 8.0}}